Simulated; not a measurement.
{"formula": "LaPt4Zn", "space_group": "Cmmm", "property": "orbital make-up of the electronic states", "method": {"name": "r²SCAN, with Löwdin's projections of the states", "program": "our DFT code", "known_error": "In our tests on 61 crystals, our DFT code and VASP agreed within 0.05 eV on a centre and 1 point on a share nine times in ten, but another choice of orbitals often changes a share by 10 to 60% of itself, and typically moves a centre by 0.1 eV, or by 0.3 for an early metal's d and 0.7 for a metal's p."}, "notes": ["Our DFT code projects the states on free atoms' orbitals, made orthogonal by Löwdin's method, and our own script averages over energy, so counts and shares are approximate.", "A shell's centre is the mean energy of the middle 80% of its filled states, over all its element's atoms, and its marks are the means around their 10% and 90% points. Its count includes its share of the bonds, so a formally empty shell has one too.", "In our tests against measurement (in arXiv:1505.05245 and arXiv:2007.11150), r²SCAN put the d states of Zn and Cd 1.6 to 3.2 eV too high.", "Energies are from the Fermi level, and states are counted down to −12 eV, or −17 for La 5d and Zn 3d. A shell may have gaps between its marks, so its centre is a mean and needn't be a level. Weight in a distant band can pull a mark far out, and the centre too.", "Densities of states are of both spins, and are converged to about 5%, except beside narrow peaks and in dips. Those at the Fermi level are averaged over about 0.1 eV, so beside a steep edge they take in its tail.", "The rest of the states lies in shells that aren't named, such as most elements' outer s, or in no orbital, as between the atoms. Most metals' empty p shells aren't projected on, so their neighbours' counts and shares take in part of that weight.", "The d shell of La is wide enough to take in part of the neighbours' states, so its weight in the filled states and at the Fermi level can be too high.", "The f shell of La is empty in the free atom, so its count is mixed in from other states, and its weight in the filled states and at the Fermi level depends much on the projection.", "These states are calculated without spin–orbit coupling, which would split Pt 5d."], "caution": "The crystal's structure or ground state is in some doubt; see the notes after the results.", "values": {"filled_shells": {"La 5d": {"electrons_per_atom": 2.1, "centre_eV": -3.31, "lower_mark_eV": -6.2, "upper_mark_eV": -0.7}, "La 4f": {"electrons_per_atom": 0.2, "centre_eV": -2.22, "lower_mark_eV": -4.8, "upper_mark_eV": -0.5}, "Pt 5d": {"electrons_per_atom": 9.0, "centre_eV": -3.11, "lower_mark_eV": -5.4, "upper_mark_eV": -1.1}, "Zn 3d": {"electrons_per_atom": 10.0, "centre_eV": -7.23, "lower_mark_eV": -7.6, "upper_mark_eV": -6.2}}, "states_at_the_fermi_level_per_eV_per_atom": 0.42, "mean_states_per_eV_per_atom_in_ranges_from_the_fermi_level": {"−1.5 to 0 eV": 0.94, "−0.3 to 0 eV": 0.44, "0 to 0.3 eV": 0.36, "0 to 1.5 eV": 0.37}, "shares_at_the_fermi_level_percent": {"Pt 5d": 53, "La 5d": 13, "La 4f": 2, "Zn 3d": 1, "the rest": 32}, "states_at_the_fermi_level_per_eV_per_atom_of_its_element": {"La 5d": 0.32, "La 4f": 0.052, "Pt 5d": 0.33, "Zn 3d": 0.013}}, "structure": {"cell": {"a": 5.534, "b": 8.949, "c": 4.432}, "sites": [["La", "2a", 0, 0, 0], ["Pt", "4f", 0.25, 0.25, 0.5], ["Pt", "4i", 0, 0.3345, 0], ["Zn", "2c", 0.5, 0, 0.5]], "relaxed_in": "r²SCAN", "starting_structure": "a guess, made by putting other elements into another crystal's structure, and relaxing or resizing it with learned potentials"}, "ground_state": {"method": "r²SCAN", "program": "our DFT code", "energy_above_hull_meV_per_atom": 0, "magnetic_order": "none"}, "notes_on_the_results": {"notes": ["Within 1.5 eV of the Fermi level the density of states, per eV and atom and averaged over about 0.1 eV, is highest (2.08) at the lower end of that range. Within 1.5 eV of the Fermi level it is lowest (0.23) at +0.50 eV.", "The remaining notes are on the crystal's structure and ground state.", "Learned potentials relaxed some other structures of this formula and put them higher, and DFT didn't calculate them, so one may still be lower."]}, "run_times": {"this_property": ["Our DFT code, r²SCAN single point with density of states (6 atoms, 8×8×8 k-mesh, 2,940-point k-mesh for the density of states): 20 s on 16 vCPUs (AMD EPYC)."]}}